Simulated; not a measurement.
{"formula": "KCuUSe3", "space_group": "Cmcm", "property": "electric field gradients and quadrupole couplings", "method": {"name": "r²SCAN+rVV10", "program": "dft", "known_error": "In our tests on 74 crystals, none a known magnet or with a U, 83 quadrupole couplings lay typically 10% from the measured ones, but small ones can be far off, and in four salts with nearly degenerate d orbitals Fe's Mössbauer splittings were mostly 1.6 to 3 times too large."}, "notes": ["The gradients are for atoms at rest. Vzz is the tensor's principal value of largest size. A coupling is the size of eQVzz/h, for the isotope's tabulated quadrupole moment Q (Stone, IAEA, INDC(NDS)-0833, 2021). A site's number counts its element's sites in the structure's order.", "Spin–orbit coupling is left out, which can move the gradients at and beside U. In our tests it moved some heavy elements' by next to nothing, and Bi's in Bi₂Se₃ by over half.", "The gradients are those of the magnetic state, whose order, uneven filling of the orbitals or slight distortion can give a site a gradient or an asymmetry that the structure's symmetry forbids. Where it makes a site's atoms differ, the largest is given. An NQR line leaves out the hyperfine field of that order, which would split it.", "The remaining notes are on the crystal's structure and ground state.", "A partly filled 5f shell has several states in r²SCAN, and a calculation can end in one that is up to 0.1 eV per atom above the lowest, with another gap and another ranking of the magnetic orders.", "The ground state's moments on uranium are the spins alone, without the orbital moments that spin–orbit coupling brings. The real moments on uranium, and their order, may be quite different, or they may vanish.", "r²SCAN puts the filled 5f levels of uranium too high and the empty ones too low, so the real gap may be much wider than r²SCAN's.", "r²SCAN+rVV10 can choose the wrong magnetic order, or give one to a crystal that really has none."], "caution": "Some of these results are doubtful; see the notes after them.", "structure": {"cell": {"a": 4.09, "b": 14.267, "c": 10.7}, "sites": [["K", "4c", 0, 0.2547, 0.25], ["Cu", "4c", 0, 0.534, 0.25], ["U", "4a", 0, 0, 0], ["Se", "4c", 0, 0.9345, 0.25], ["Se", "8f", 0, 0.3694, 0.5645]], "relaxed_in": "r²SCAN+rVV10", "starting_structure": "a calculated one from the Materials Project"}, "values": {"sites": {"K": {"Vzz_1e21_V_per_m2": -0.31, "asymmetry": 0.72, "isotope": "39K", "quadrupole_coupling_size_MHz": 0.45, "highest_NQR_line_MHz": 0.244}, "Cu": {"Vzz_1e21_V_per_m2": 0.41, "asymmetry": 0.99, "isotope": "63Cu", "quadrupole_coupling_size_MHz": 2.19, "highest_NQR_line_MHz": 1.26}, "U": {"Vzz_1e21_V_per_m2": null}, "Se1": {"Vzz_1e21_V_per_m2": 10.5, "asymmetry": 0.7}, "Se2": {"Vzz_1e21_V_per_m2": 11.7, "asymmetry": 0.09}}}, "ground_state": {"method": "r²SCAN+rVV10", "program": "dft", "energy_above_hull_meV_per_atom": 0, "magnetic_order": "ferromagnetic", "kind_of_order_is_decided_in_this_method": false}, "notes_on_the_results": {"notes": ["In 10²¹ V/m², Vzz comes out as −10.2 (asymmetry 0.80) at U. That isn't given as a value, since the f shell may be partly filled, and this calculation can't be relied on for which of its orbitals are filled.", "By Löwdin's projections, Cu's d orbitals hold 9.76 electrons, and dxy + dx²−y² − (dxz + dyz)/2 − dz² is −0.02, with z along the axis of Vzz. These counts move charge from anions to cations, so they compare only between sites with like neighbours, and to about 0.03 electron. A positive imbalance makes Vzz more positive, but uneven p orbitals, which aren't counted, often outweigh it.", "Where the asymmetry is near 1, Vzz's sign and axis say little.", "The remaining notes are on the crystal's structure and ground state.", "The magnetic order is undecided, since the lowest states are too close to rank with confidence."]}, "run_times": {"this_property": ["r²SCAN+rVV10 single point with electric field gradients (12 atoms, 144 k-points, spin-polarised): 3.5 min on 16 vCPUs (AMD EPYC).", "r²SCAN+rVV10 single point (12 atoms, 144 k-points, spin-polarised): 3.3 min on 16 vCPUs (AMD EPYC).", "Together these used 1.8 vCPU-hours."]}}